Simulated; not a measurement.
{"formula": "LiTi3S6", "space_group": "P-3m1", "property": "surface energy and work function", "of": {"face": "(0 0 0 1)", "terminations": ["S, with Ti at 1.37 Å and S at 2.88 Å beneath it as cut", "S, with Ti at 1.41 Å and S at 2.81 Å beneath it as cut"]}, "method": {"name": "r²SCAN+rVV10 on a slab", "program": "dft", "known_error": "In our r²SCAN tests, work functions were 0.2 eV too low on average and up to 0.7 (37 faces of 16 crystals), and five elements' mean surface energies within 21% of measurement; compounds' are untested."}, "notes": ["The surface stress is rough: in our test on one face of a metal, it went from 0.8 to 1.9 N/m with the mesh and the thickness.", "Layers, chains or molecules can stay where they began, with forces under the limit, so the outer atoms' moves are unsure.", "The cut breaks no bond between nearest neighbours.", "The slab's two sides differ, so its energy and stress are their means, and any pair of numbers is in the order of the terminations.", "The slab is bare and stoichiometric. A learned potential (PET-OMat) chose its cut, and r²SCAN+rVV10 relaxed it from the crystal's own positions, with its middle held. A reconstruction may have been missed, and no other thickness was tried."], "caution": "The crystal's structure or ground state is in some doubt; see the notes after the results.", "values": {"mean_surface_energy_J_per_m2": 0.19, "cleavage_energy_meV_per_A2": 24.3, "work_function_eV": [5.53, 5.88], "mean_tensile_surface_stress_averaged_over_directions_N_per_m": -0.1, "outer_atoms_move_out_from_slab_middle_A": [{"S": 0.0}, {"S": 0.01}]}, "structure": {"cell": {"a": 3.414, "c": 17.627}, "sites": [["Li", "1a", 0, 0, 0], ["Ti", "1b", 0, 0, 0.5], ["Ti", "2c", 0, 0, 0.1774], ["S", "2d", "1/3", "2/3", 0.092], ["S", "2d", "1/3", "2/3", 0.4203], ["S", "2d", "1/3", "2/3", 0.7446]], "relaxed_in": "r²SCAN+rVV10", "starting_structure": "a calculated one from the Materials Project", "slab": {"atoms": 10, "thickness_A": 17.6, "surface_cell": {"a": 3.41, "b": 3.41, "gamma": 120.0}}}, "ground_state": {"method": "r²SCAN+rVV10", "program": "dft", "energy_above_hull_meV_per_atom": 18, "magnetic_order": "none"}, "notes_on_the_results": {"notes": ["The remaining notes are on the crystal's structure and ground state.", "The crystal's relaxation moved far from the starting structure.", "The crystal lies 18 meV per atom above another structure of this formula, one built by analogy with a form of Ti₃RuS₆, in space group R-3."]}, "run_times": {"this_property": ["The learned potential PET-OMat, first guess at the structure, which DFT may not use (10 atoms): 8 s on 4 vCPUs (Intel Xeon).", "The learned potential PET-OMat, screening and relaxations of candidate slabs (at most 112 atoms, 14 faces): 6.0 min on 16 vCPUs (AMD EPYC).", "r²SCAN+rVV10 relaxation in a fixed cell (10 atoms, 121 k-points, cell with vacuum, 3 steps): 6 s on 16 vCPUs (AMD EPYC).", "r²SCAN+rVV10 single point (10 atoms, 256 k-points, cell with vacuum): 4 s on 16 vCPUs (AMD EPYC).", "r²SCAN+rVV10 single point (10 atoms, 1,024 k-points): 13 s on 4 vCPUs (AMD EPYC 9R45).", "Together these used 99 vCPU-minutes."]}}